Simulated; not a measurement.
{"formula": "U3Fe2Si7", "space_group": "Cmmm", "property": "Bader charges", "method": {"name": "r²SCAN, with Bader's analysis of the density", "program": "our DFT code", "known_error": "In our tests on over 100 crystals, our DFT code's and VASP's mean charges of an element differed by 0.01 e in the median, and by about 0.3 e at most, in perchlorates, where our DFT code's match a calculation with all the electrons."}, "notes": ["Sites are numbered by element in the order of the structure's list, and are given only where an element's atoms differ by 0.05 e or more.", "A Bader charge is not an oxidation state: in a salt it's usually smaller, and in an alloy it also counts how the atoms share the space.", "Our own script averages the atoms' charges, and gives any maximum of the density on a bond between two like atoms of a non-metal or metalloid to those atoms.", "Electrons between the atoms, as in an electride, count as an atom's unless the density has a maximum there.", "The values leave out spin–orbit coupling.", "The remaining notes are on the crystal's structure and ground state.", "A partly filled 5f shell has several states in r²SCAN, and a calculation can end in one that is up to 0.1 eV per atom above the lowest, with another gap and another ranking of the magnetic orders. In our tests, r²SCAN's volumes for metals with moments on uranium ran from 4% too small to 7% too large.", "DFT can miss strong correlation in the 5f bands of uranium, so the real states at the Fermi level may be quite different.", "r²SCAN can give a metal moments that are too large, or that the real one lacks, and can choose the wrong order."], "caution": "The crystal's structure or ground state is in some doubt; see the notes after the results.", "values": {"mean_charges_e": {"U": 1.39, "Fe": -0.82, "Si": -0.36}, "charges_of_unlike_sites_e": {"U1": 1.27, "U2": 1.44, "Si1": -0.47, "Si2": -0.78, "Si3": -0.09, "Si4": -0.15}, "mean_basin_volumes_Å3": {"U": 19.6, "Fe": 13.5, "Si": 16.0}}, "structure": {"cell": {"a": 3.979, "b": 24.59, "c": 4.034}, "sites": [["U", "2a", 0, 0, 0], ["U", "4j", 0, 0.3164, 0.5], ["Fe", "4i", 0, 0.1268, 0], ["Si", "2c", 0.5, 0, 0.5], ["Si", "4i", 0, 0.2202, 0], ["Si", "4i", 0, 0.4136, 0], ["Si", "4j", 0, 0.0868, 0.5]], "relaxed_in": "r²SCAN", "starting_structure": "a measured one from the Crystallography Open Database"}, "ground_state": {"method": "r²SCAN", "program": "our DFT code", "energy_above_hull_meV_per_atom": 0, "magnetic_order": "antiferromagnetic"}, "notes_on_the_results": {"notes": ["The remaining notes are on the crystal's structure and ground state.", "The ground state's moments on uranium are the spins alone, without the orbital moments that spin–orbit coupling brings. The real moments on uranium, and their order, may be quite different, and in many such metals they vanish.", "Spin–orbit coupling takes the ground state's density of states at the Fermi level from 0.40 to 0.68 per eV per atom. So large a change may come from a sharp peak, and is then unreliable."]}, "run_times": {"this_property": ["Our DFT code, r²SCAN single point with Bader charges (24 atoms, 320 k-points, spin-polarised): 3.0 min on 16 vCPUs (AMD EPYC)."]}}